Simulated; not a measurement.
{"formula": "ScPSe4", "space_group": "P-1", "property": "one free layer's structure and bands, and the energy to peel it off the crystal", "method": {"name": "r²SCAN+rVV10, with HSE06 for the gap that is marked so", "program": "dft", "known_error": "In our tests its exfoliation energies lay within the wide scatter of measurements for three crystals and 35% under the one measurement for a fourth, the gaps of 11 monolayers were on average a fifth narrower than tunnelling spectra give on a substrate (which itself narrows them), and the ionisation energies of three dichalcogenides were within 0.15 eV of the usual values on a substrate, so that with the narrow gaps their affinities came out 0.4 to 0.6 eV too large, while wide-gap BN's ionisation energy was 1.5 eV too small. Those tests were all without HSE06."}, "notes": ["Here k is in the reciprocal vectors of the layer's cell.", "The layer's values leave out spin–orbit coupling.", "The shortest contact between the crystal's layers is Se–Se.", "The layer was relaxed with about 14 Å of vacuum between its images, keeping its symmetry, and wasn't tested for distortions or unstable vibrations. Its cell is converged to about 0.3% by its stress, with any steps made between relaxations in fixed cells.", "The space group and the ground state are the bulk crystal's, as are the sizes of the errors in the later notes, though their warnings about the method hold for the layer too.", "The remaining notes are on the crystal's structure and ground state.", "The gap in r²SCAN+rVV10 is typically 20 to 30% too narrow, by our tests."], "caution": "Some of these results are doubtful; see the notes after them.", "values": {"exfoliation_energy_meV_per_Å2": 16.2, "exfoliation_energy_meV_per_atom": 59, "layer_band_gap_eV": 1.53, "layer_gap_is_direct": null, "layer_least_direct_gap_eV": 1.55, "layer_least_direct_gap_at": "Γ", "layer_band_gap_hse06_eV": 2.12, "layer_ionisation_energy_eV": 6.19, "layer_electron_affinity_eV": 4.66, "layer_magnetic_order": "none", "layer_thickness_between_outermost_nuclei_Å": 5.19, "layer_strain_when_freed_percent": {"least": -0.6, "greatest": 0.2}, "layer_spacing_in_the_crystal_Å": 6.91, "shortest_contact_between_layers_Å": 3.62}, "structure": {"free_layer": {"layer_group_in_its_standard_setting": "p-1", "cell": {"a": 6.5, "b": 6.788, "gamma": 98.77}, "columns": ["element", "x", "y", "height_Å"], "atoms": [["Sc", 0.2039, 0.7998, -0.433], ["Sc", 0.7961, 0.2002, 0.433], ["P", 0.6906, 0.7512, -1.346], ["P", 0.3094, 0.2488, 1.346], ["Se", 0.4152, 0.7144, -2.596], ["Se", 0.9301, 0.0122, -1.824], ["Se", 0.8887, 0.5148, -1.543], ["Se", 0.4072, 0.2087, -0.745], ["Se", 0.5928, 0.7913, 0.745], ["Se", 0.1113, 0.4852, 1.543], ["Se", 0.0699, 0.9878, 1.824], ["Se", 0.5848, 0.2856, 2.596]], "relaxed_in": "r²SCAN+rVV10"}, "bulk_crystal": {"cell": {"a": 6.527, "b": 6.796, "c": 6.942, "alpha": 84.5, "beta": 88.75, "gamma": 80.76}, "sites": [["Sc", "2i", 0.2047, 0.1929, 0.0652], ["P", "2i", 0.3113, 0.7704, 0.8079], ["Se", "2i", 0.0732, 0.0416, 0.7411], ["Se", "2i", 0.1122, 0.54, 0.7774], ["Se", "2i", 0.4127, 0.2597, 0.3739], ["Se", "2i", 0.4082, 0.7809, 0.1107]], "relaxed_in": "r²SCAN+rVV10", "starting_structure": "a calculated one from the Alexandria database"}}, "ground_state": {"method": "r²SCAN+rVV10", "program": "dft", "energy_above_hull_meV_per_atom": 0, "magnetic_order": "none"}, "notes_on_the_results": {"notes": ["The layer's gap comes out indirect, with its valence top at a point near k = (0.41, 0.1) and its conduction bottom at Γ, but by under 0.1 eV, too little for the method to settle.", "In HSE06, by the DFT code, at the same positions and without spin–orbit coupling, the layer's gap is 2.12 eV, direct or nearly so. The crystal's gap in HSE06 is 1.74 eV."]}, "run_times": {"this_property": ["r²SCAN+rVV10 single point, 10 runs (12 atoms, 4×4×4 k-mesh): 8 to 11 s each on 16 vCPUs (AMD EPYC), summing to 92 s.", "r²SCAN+rVV10 single point, 2 runs (12 atoms, 16 k-points, cell with vacuum): 20 to 25 s each on 4 vCPUs (AMD EPYC).", "r²SCAN+rVV10 relaxation in a fixed cell, 5 runs (12 atoms, 16 k-points, cell with vacuum): from 11 s (5 steps) to 16 s (6 steps) on 16 vCPUs (AMD EPYC), summing to 68 s.", "r²SCAN+rVV10 single point with band energies, 2 runs (12 atoms, 16 k-points, cell with vacuum): 23 s (bands at 54 k-points) and 23 s (bands at 50 k-points) on 16 vCPUs (AMD EPYC).", "HSE06 single point with band energies (12 atoms, 12 k-points, bands at 2 k-points, cell with vacuum): 28 s on 32 vCPUs (AMD EPYC).", "HSE06 single point with band energies (12 atoms, 48 k-points, bands at 3 k-points): 39 s on 16 vCPUs (AMD EPYC).", "Together these used 83 vCPU-minutes."]}}